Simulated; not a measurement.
{"formula": "Ba8NiAu3", "space_group": "C222", "property": "relaxed structure and formation energy", "method": {"name": "r²SCAN", "program": "dft", "known_error": "On alloys and other crystals with few anions or none in our tests, it missed measured formation enthalpies by 0.05 eV per atom and volumes by 1.5% on average. Its competing phases and elements may have used any of our builds. Put on one zero, their energies agreed within 0.13 meV per atom in nine of ten, but about one magnetic run in fifty ended in another state."}, "notes": ["A learned potential took the relaxation's first steps, and DFT finished it. No distortion of lower symmetry was looked for, except any that an order of spins or orbitals brings, so the crystal may be unstable against one.", "The values with spin–orbit coupling rest on a further run, with no atom moved. All the others leave it out.", "The hull is built from a list of measured and predicted phases of these elements, in the same method. Most of those were relaxed by a learned potential and then loosely by DFT, which in a few left the potential's cell as it was.", "In our tests the cohesive energies of 22 transition metals missed by 0.4 eV per atom on average, and a compound carries its elements' errors in proportion.", "The states at the Fermi level are averaged over about 0.1 eV.", "A label such as Ba1 counts that element's sites, in the structure's order.", "The formation energy is relative to bcc Ba, ferromagnetic fcc Ni and fcc Au.", "Our list of phases has no other structure of this formula, so none was compared."], "structure": {"cell": {"a": 9.223, "b": 13.513, "c": 9.317}, "sites": [["Ba", "4g", 0, 0.2288, 0], ["Ba", "4h", 0, 0.242, 0.5], ["Ba", "8l", 0.2346, 0.0088, 0.2386], ["Ni", "2a", 0, 0, 0], ["Au", "2d", 0, 0, 0.5], ["Au", "4k", 0.25, 0.25, 0.2497]], "relaxed_in": "r²SCAN", "before_relaxation": {"source": "a calculated one from the Alexandria database", "space_group": "C222", "cell": {"a": 9.284, "b": 13.501, "c": 9.408}, "sites": [["Ba", "4g", 0, 0.2316, 0], ["Ba", "4h", 0, 0.2439, 0.5], ["Ba", "8l", 0.2347, 0.0061, 0.2383], ["Ni", "2a", 0, 0, 0], ["Au", "2d", 0, 0, 0.5], ["Au", "4k", 0.25, 0.25, 0.2499]]}}, "values": {"formation_energy_eV_per_atom": -0.402, "energy_above_hull_meV_per_atom": 29, "cohesive_energy_eV_per_atom": 3.0, "band_gap_eV": 0.0, "states_at_fermi_level_per_eV_per_atom": 0.74, "unenhanced_sommerfeld_coefficient_mJ_per_K2_per_mol_of_atoms": 1.75, "density_g_per_cm3": 5.0, "volume_Å3_per_atom": 48.38, "magnetic_order": "none", "formation_energy_with_spin_orbit_eV_per_atom": -0.399, "band_gap_with_spin_orbit_eV": 0.0, "states_at_fermi_level_with_spin_orbit_per_eV_per_atom": 0.74, "dimensions_of_bonding": 3, "is_polar": false, "nearest_neighbours_Å": {"Ba–Ni": 3.09, "Ba–Au": 3.26}, "neighbours": {"Ba1": "1 Ni at 3.09 Å and 2 Au at 3.29 Å", "Ba2": "3 Au (1 at 3.27 and 2 at 3.28 Å)", "Ba3": "1 Ni at 3.10 Å and 2 Au at 3.26 Å", "Ni": "6 Ba (2 at 3.09 and 4 at 3.10 Å) [octahedron]", "Au1": "6 Ba (4 at 3.26 and 2 at 3.27 Å) [octahedron, angles 83 to 97°]", "Au2": "6 Ba (2 at 3.26, 2 at 3.28 and 2 at 3.29 Å) [octahedron, angles 82 to 95°]"}, "lowest_mixture_of_other_formulas": [{"formula": "Ba3Au", "space_group": "P6_322", "share_of_atoms": 0.667, "formation_energy_eV_per_atom": -0.436, "structure_is_from": "our own calculations"}, {"formula": "Ba2Au", "space_group": "Fd-3m", "share_of_atoms": 0.25, "formation_energy_eV_per_atom": -0.562, "structure_is_from": "Alexandria"}, {"formula": "Ni", "share_of_atoms": 0.083}], "energy_above_that_mixture_meV_per_atom": 29}, "notes_on_the_results": {"notes": ["The relaxed crystal is itself among the listed phases, one from Alexandria.", "No lower state came from starting with parallel or opposed spins. The relaxation ended with a net 0.12 μB in its cell of 12 atoms, which counts as only a trace, so the final run had no spin."]}, "run_times": {"relaxation_and_ground_state": ["The learned potential PET-OMat, first guess at the structure, which DFT may not use (12 atoms): 6 s on 4 vCPUs (AMD EPYC).", "r²SCAN single point, 8 runs (12 atoms): from 23 s (60 k-points, light settings) to 84 s (60 k-points, spin-polarised, light settings) on 4 vCPUs (AMD EPYC), summing to 8.2 min.", "r²SCAN single point, 3 runs (12 atoms, 60 k-points, spin-polarised, light settings): 23 to 33 s each on 16 vCPUs (AMD EPYC), summing to 81 s.", "r²SCAN relaxation, 2 runs (12 atoms): 26 s (180 k-points, 3 steps) and 78 s (72 k-points, spin-polarised, 5 steps) on 16 vCPUs (AMD EPYC).", "r²SCAN single point with band energies (12 atoms, 72 k-points, bands at 76 k-points): 33 s on 16 vCPUs (AMD EPYC).", "r²SCAN single point with density of states (12 atoms, 48 k-points, 384-point k-mesh for the density of states): 19 s on 16 vCPUs (AMD EPYC).", "r²SCAN+SOC single point with density of states (12 atoms, 48 k-points, 384-point k-mesh for the density of states): 69 s on 16 vCPUs (AMD EPYC).", "Together these used 1.9 vCPU-hours."]}}